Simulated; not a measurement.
{"material": "amorphous SiO₂/largely crystalline HfO₂ with an oxide layer of 50% Ca and 50% V", "family": "dipole layers between amorphous silica and largely crystalline hafnia", "design": {"dopant": "V", "codopant": "Ca", "share": 50}, "added_cations_1e14_per_cm2": {"Ca": 3.63, "V": 3.63}, "method": "Learned potentials made this structure. NEP89 quenched the two films, and PET-MAD relaxed them, and then, with every mass set to 25 u, melted the middle of the stack at 5000 K, held it at 3200 K for 4.5 ps, cooled it to 1400 K in 9 ps and then to 100 K, and relaxed it. r²SCAN at 500 eV (PAW, Γ point, dipole correction) then relaxed it for up to 12 steps, towards 0.12 eV/Å. Atoms tagged 0 stayed where the potentials put them, and those tagged 2 moved as one body. The undoped stacks' and crystalline oxides' values were calculated beforehand in the DFT code, with the same PAW files. A threshold shift is the vacuum step of a blank, which is the same stack with a layer of HfO₂, less this stack's.", "check_against_measurements": "This method missed its check: for six elements, differences between mean shifts were 0.32 V off, where 0.25 was allowed and predicting no change gives 0.44. That supports a large change's direction, and not its size. The other quantities are unchecked. No measured shift was compared for Ca. No measured shift was compared for V.", "limits": "There is no silicon channel, gate metal or fixed charge, and the layer was put at the interface by hand. The potentials have no explicit long-range electrostatics. PET-MAD's energies favour large dipoles more than r²SCAN's do, so it probably exaggerates differences between layers. The slab's free faces can set its gap. The melt's height is fixed by an assumed volume for each oxide, which the added thickness mostly repeats.", "note": "This is one small glass. Its step scatters from glass to glass by 0.6 to 1.2 V, depending on the layer, so only the mean of many is a prediction. A state's shares are as the DFT code divides it among the atoms, and another division would give other shares.", "zero_of_the_shifts": "The blank only adds HfO₂ to HfO₂, which should shift nothing, yet its vacuum step lies 0.26 ± 0.05 V from that of the stack with no layer, for an unknown cause. So the zero of these shifts is unsure by about that much, and those from the blank were mostly more negative than the measured ones.", "threshold_shift_of_all_cells_V": {"mean": -0.454, "standard_error": 0.074, "cells": 126, "mean_from_the_stack_with_no_layer": -0.197}, "r2SCAN": {"vacuum_step_hafnia_less_silica_eV": -0.712, "slab_gap_eV": 2.698, "highest_filled_state_shares": {"O": 0.95, "Si": 0.0, "Hf": 0.04, "Ca": 0.0, "V": 0.0}, "lowest_empty_state_shares": {"O": 0.26, "Si": 0.01, "Hf": 0.01, "Ca": 0.0, "V": 0.71}, "threshold_shift_V": -0.172, "largest_force_left_eV_per_angstrom": 0.113, "dopants": {"Ca": {"effective_coordination_number": 5.14, "oxygen_bond_angstrom": 2.36, "share_of_its_oxygens_on_Si": 0.0, "share_of_its_oxygens_on_Hf": 0.76}, "V": {"effective_coordination_number": 3.94, "oxygen_bond_angstrom": 1.725, "share_of_its_oxygens_on_Si": 0.24, "share_of_its_oxygens_on_Hf": 0.47}}, "Si_O_Si_bridges": 46, "oxygens_on_one_Si": 4, "O_O_bonds": 0}, "structure_from_the_learned_potentials": {"cell_angstrom": [10.5, 10.5, 29.0], "elements": "O Si O O O O Si O O O Si O O Si O O Si Si Si O O Si O O O Si Si O Si O O O Si O O Si Si O O Si O Si O Si O O O O Si Si O O Si O O Si O O Si O O O O O O O Si O O O Si O O O Hf O O O O O Hf O O Hf O O Hf O O O Hf O O O Hf O O O Hf O Hf O O O O O O O O O O O Hf O O Hf Hf Hf O O Hf O O Hf Hf Hf Hf Hf Hf Hf O O O Hf Hf Hf O O O O O O Hf O O O Ca O O V Ca O Ca Ca O V O V O O O V O O O O", "tags": "0100100010110011011101001011001101001001100010000001001000010111011011111122122211121122122121122121112221121222221121222221212221111111211112121111111111111111111111", "positions_angstrom": [[7.891, 5.193, 6.198], [9.361, 1.776, 10.241], [6.822, 0.282, 7.928], [1.609, 0.13, 7.878], [1.746, 2.117, 10.092], [0.536, 1.276, 5.757], [8.693, 3.921, 6.862], [8.406, 7.182, 7.899], [3.325, 9.658, 11.559], [0.491, 7.145, 7.792], [8.854, 4.631, 9.974], [7.834, 1.74, 9.734], [2.058, 3.404, 5.248], [9.74, 7.282, 8.838], [9.635, 6.091, 9.992], [7.055, 8.824, 9.728], [4.563, 2.6, 8.137], [2.419, 8.343, 11.266], [4.11, 4.106, 12.894], [7.305, 4.705, 10.437], [5.439, 8.671, 7.631], [9.915, 9.368, 11.019], [3.94, 5.146, 5.109], [1.858, 6.798, 5.519], [2.598, 4.874, 9.58], [4.308, 0.776, 5.808], [6.037, 5.624, 10.852], [0.884, 8.848, 11.494], [6.03, 9.64, 8.782], [7.02, 7.79, 5.725], [5.932, 9.227, 12.032], [5.235, 1.171, 11.953], [7.302, 1.797, 8.194], [9.832, 8.752, 9.512], [4.41, 7.724, 5.364], [0.564, 7.515, 6.195], [7.136, 8.433, 11.298], [9.622, 7.086, 5.567], [4.414, 2.258, 5.059], [2.777, 3.394, 10.296], [9.761, 0.501, 11.192], [1.221, 1.483, 8.681], [6.127, 2.892, 8.234], [3.434, 6.524, 5.845], [5.172, 4.936, 12.013], [3.928, 3.719, 7.182], [5.436, 10.142, 5.451], [4.317, 1.161, 7.4], [8.194, 6.815, 6.319], [3.628, 3.622, 5.593], [8.135, 2.38, 6.91], [0.901, 6.417, 14.297], [0.884, 2.815, 6.177], [3.536, 6.479, 7.455], [10.132, 1.401, 8.868], [1.424, 10.497, 6.256], [8.848, 4.271, 8.423], [2.868, 0.084, 5.52], [5.616, 8.594, 6.014], [9.586, 3.345, 10.735], [0.703, 9.109, 5.938], [6.778, 6.893, 11.512], [2.94, 3.572, 11.89], [4.939, 10.294, 9.748], [10.112, 3.799, 6.089], [4.098, 2.737, 9.652], [3.458, 6.213, 9.094], [1.507, 2.741, 7.694], [5.002, 6.02, 9.644], [8.641, 8.747, 11.835], [4.826, 10.228, 11.362], [2.785, 7.521, 9.886], [3.106, 0.903, 20.277], [6.683, 0.892, 20.26], [10.112, 0.639, 22.411], [8.365, 10.023, 22.124], [9.961, 0.869, 20.178], [6.613, 9.701, 23.936], [8.363, 7.3, 21.932], [8.36, 2.05, 21.925], [10.18, 4.958, 18.652], [8.504, 3.649, 18.074], [6.67, 3.485, 19.947], [4.862, 8.554, 23.513], [10.183, 6.152, 20.307], [9.904, 10.463, 16.365], [1.361, 8.556, 23.517], [1.361, 4.777, 22.127], [3.338, 0.539, 16.639], [4.861, 10.024, 22.122], [8.361, 3.301, 23.511], [8.983, 2.626, 15.568], [8.362, 4.775, 22.125], [10.052, 3.448, 20.088], [8.367, 7.577, 19.849], [3.113, 2.008, 23.88], [3.116, 7.26, 23.889], [1.097, 3.562, 18.079], [6.612, 5.888, 22.416], [3.241, 3.082, 16.217], [8.093, 0.74, 15.961], [8.391, 9.0, 18.358], [4.86, 4.776, 22.126], [6.608, 7.26, 23.884], [6.611, 2.009, 23.879], [3.102, 6.2, 20.244], [5.02, 6.181, 18.195], [4.858, 7.301, 21.929], [1.313, 0.961, 18.391], [4.86, 2.05, 21.925], [10.108, 2.007, 23.884], [1.361, 10.025, 22.124], [3.111, 0.639, 22.41], [1.358, 7.303, 21.934], [7.263, 0.916, 14.029], [8.344, 2.252, 19.804], [8.363, 8.553, 23.515], [6.596, 4.993, 18.503], [3.11, 9.702, 23.937], [1.358, 2.052, 21.927], [4.86, 3.301, 23.511], [10.113, 9.7, 23.94], [10.109, 7.258, 23.893], [1.428, 7.518, 19.81], [10.111, 5.891, 22.419], [1.364, 2.407, 19.815], [1.36, 3.303, 23.513], [6.614, 0.638, 22.409], [3.11, 5.891, 22.418], [10.115, 10.111, 18.512], [5.074, 3.44, 18.007], [6.544, 8.611, 20.001], [8.161, 1.063, 18.088], [4.789, 7.455, 19.768], [3.066, 10.208, 18.62], [4.882, 2.397, 19.877], [6.611, 4.449, 23.938], [6.561, 6.125, 20.273], [4.747, 8.96, 18.17], [1.206, 6.288, 18.176], [1.369, 8.96, 18.066], [10.111, 4.448, 23.941], [6.577, 10.044, 18.566], [3.11, 4.449, 23.94], [6.709, 9.921, 16.492], [2.788, 7.325, 12.481], [3.116, 4.832, 18.106], [5.806, 1.918, 15.846], [2.954, 7.559, 15.373], [5.612, 1.332, 13.71], [1.259, 1.904, 16.388], [3.082, 8.705, 20.019], [4.644, 9.137, 15.862], [0.723, 7.48, 16.344], [4.902, 1.0, 18.419], [4.46, 2.088, 16.807], [8.364, 6.149, 18.442], [2.501, 6.596, 14.039], [3.129, 3.388, 19.864], [3.369, 5.064, 13.992], [9.868, 5.197, 16.415], [8.576, 4.105, 16.362], [10.196, 8.648, 19.99], [4.897, 2.982, 13.711], [7.07, 4.813, 16.277], [4.636, 0.128, 14.214]]}, "structure_after_r2SCAN": {"cell_angstrom": [10.5, 10.5, 29.0], "elements": "O Si O O O O Si O O O Si O O Si O O Si Si Si O O Si O O O Si Si O Si O O O Si O O Si Si O O Si O Si O Si O O O O Si Si O O Si O O Si O O Si O O O O O O O Si O O O Si O O O Hf O O O O O Hf O O Hf O O Hf O O O Hf O O O Hf O O O Hf O Hf O O O O O O O O O O O Hf O O Hf Hf Hf O O Hf O O Hf Hf Hf Hf Hf Hf Hf O O O Hf Hf Hf O O O O O O Hf O O O Ca O O V Ca O Ca Ca O V O V O O O V O O O O", "tags": "0100100010110011011101001011001101001001100010000001001000010111011011111122122211121122122121122121112221121222221121222221212221111111211112121111111111111111111111", "positions_angstrom": [[7.891, 5.193, 6.198], [9.345, 1.795, 10.243], [6.822, 0.282, 7.928], [1.609, 0.13, 7.878], [1.754, 2.102, 10.093], [0.536, 1.276, 5.757], [8.693, 3.921, 6.862], [8.406, 7.182, 7.899], [3.292, 9.524, 11.523], [0.491, 7.145, 7.792], [8.834, 4.649, 9.972], [7.822, 1.753, 9.733], [2.058, 3.404, 5.248], [9.74, 7.282, 8.838], [9.637, 6.099, 9.993], [7.029, 8.8, 9.732], [4.563, 2.6, 8.137], [2.317, 8.268, 11.288], [4.021, 4.142, 12.928], [7.289, 4.754, 10.437], [5.439, 8.671, 7.631], [9.851, 9.378, 11.001], [3.94, 5.146, 5.109], [1.858, 6.798, 5.519], [2.565, 4.843, 9.527], [4.308, 0.776, 5.808], [5.994, 5.62, 10.896], [0.815, 8.875, 11.467], [6.03, 9.64, 8.782], [7.02, 7.79, 5.725], [5.914, 9.296, 12.02], [4.925, 1.146, 12.04], [7.302, 1.797, 8.194], [9.78, 8.763, 9.495], [4.41, 7.724, 5.364], [0.564, 7.515, 6.195], [7.082, 8.444, 11.312], [9.622, 7.086, 5.567], [4.414, 2.258, 5.059], [2.769, 3.394, 10.29], [9.704, 0.51, 11.193], [1.221, 1.483, 8.681], [6.127, 2.892, 8.234], [3.434, 6.524, 5.845], [5.168, 4.892, 12.068], [3.928, 3.719, 7.182], [5.436, 10.142, 5.451], [4.317, 1.161, 7.4], [8.194, 6.815, 6.319], [3.628, 3.622, 5.593], [8.135, 2.38, 6.91], [0.639, 6.067, 14.343], [0.884, 2.815, 6.177], [3.536, 6.479, 7.455], [10.13, 1.416, 8.879], [1.424, 10.497, 6.256], [8.848, 4.271, 8.423], [2.868, 0.084, 5.52], [5.616, 8.594, 6.014], [9.557, 3.361, 10.742], [0.703, 9.109, 5.938], [6.688, 6.916, 11.559], [2.88, 3.642, 11.875], [4.938, 10.312, 9.747], [10.112, 3.799, 6.089], [4.098, 2.746, 9.653], [3.426, 6.19, 9.092], [1.507, 2.741, 7.694], [4.956, 5.999, 9.683], [8.595, 8.748, 11.837], [4.74, 10.21, 11.355], [2.709, 7.449, 9.915], [2.411, 0.739, 20.455], [5.955, 0.748, 20.446], [9.398, 0.484, 22.597], [7.65, 9.868, 22.31], [9.266, 0.73, 20.352], [5.898, 9.546, 24.122], [7.649, 7.144, 22.118], [7.645, 1.894, 22.11], [9.469, 4.806, 18.831], [7.792, 3.523, 18.246], [5.956, 3.34, 20.134], [4.147, 8.398, 23.699], [9.483, 6.002, 20.479], [9.235, 10.394, 16.586], [0.646, 8.4, 23.703], [0.646, 4.621, 22.312], [2.652, 0.414, 16.789], [4.147, 9.868, 22.307], [7.646, 3.145, 23.696], [8.188, 2.55, 15.751], [7.648, 4.619, 22.31], [9.33, 3.311, 20.28], [7.662, 7.437, 20.041], [2.398, 1.853, 24.066], [2.402, 7.104, 24.075], [0.368, 3.391, 18.264], [5.897, 5.733, 22.601], [2.548, 2.958, 16.369], [7.439, 0.628, 16.207], [7.692, 8.887, 18.579], [4.145, 4.62, 22.311], [5.894, 7.105, 24.07], [5.896, 1.853, 24.064], [2.388, 6.048, 20.426], [4.297, 6.032, 18.398], [4.143, 7.145, 22.115], [0.63, 0.796, 18.573], [4.145, 1.894, 22.11], [9.393, 1.852, 24.069], [0.646, 9.869, 22.31], [2.396, 0.484, 22.595], [0.644, 7.147, 22.12], [6.709, 0.73, 14.229], [7.63, 2.124, 20.002], [7.648, 8.397, 23.701], [5.878, 4.859, 18.698], [2.396, 9.546, 24.123], [0.643, 1.896, 22.113], [4.146, 3.145, 23.696], [9.399, 9.544, 24.126], [9.394, 7.102, 24.078], [0.727, 7.351, 19.988], [9.396, 5.735, 22.604], [0.638, 2.239, 20.001], [0.645, 3.147, 23.698], [5.899, 0.482, 22.595], [2.396, 5.735, 22.603], [9.449, 9.94, 18.712], [4.37, 3.287, 18.18], [5.834, 8.468, 20.195], [7.415, 0.965, 18.284], [4.082, 7.316, 19.956], [2.37, 10.05, 18.791], [4.168, 2.236, 20.067], [5.896, 4.293, 24.124], [5.851, 5.983, 20.459], [4.059, 8.829, 18.346], [0.519, 6.112, 18.341], [0.67, 8.775, 18.212], [9.396, 4.292, 24.126], [5.876, 9.907, 18.768], [2.395, 4.293, 24.126], [6.054, 9.8, 16.695], [2.481, 7.274, 12.559], [2.408, 4.665, 18.317], [5.093, 1.757, 15.984], [2.463, 7.488, 15.457], [5.127, 1.234, 13.84], [0.574, 1.757, 16.558], [2.369, 8.558, 20.187], [4.029, 9.141, 16.007], [0.202, 7.186, 16.431], [4.181, 0.866, 18.578], [3.768, 1.965, 16.972], [7.651, 6.01, 18.638], [2.197, 6.493, 14.106], [2.41, 3.218, 20.043], [3.306, 5.131, 14.014], [9.165, 5.108, 16.572], [7.843, 4.029, 16.548], [9.513, 8.501, 20.185], [4.668, 2.974, 13.796], [6.327, 4.725, 16.486], [4.052, 0.065, 14.236]]}, "run_times": ["melt and quench of 2 cells with the learned potential PET-MAD, 64 runs (166 atoms): 2,355 to 5,177 s each on 4 vCPUs (AMD EPYC, Intel Xeon).", "r²SCAN relaxation, 128 runs (166 atoms): 123 to 894 s each on 16 vCPUs (AMD EPYC, Intel Xeon).", "HSE06 single point, 4 runs (166 atoms): 862 to 1,132 s each on 16 vCPUs (Intel Xeon)."]}